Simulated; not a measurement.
{"formula": "CaCoP", "space_group": "C2/m", "property": "electric field gradients and quadrupole couplings", "method": {"name": "r²SCAN", "program": "dft", "known_error": "In our tests on 74 crystals, 83 quadrupole couplings of various elements lay typically 10% from the measured ones, and within 25% four times in five, though small ones can be far off."}, "notes": ["The gradients are for atoms at rest. Vzz is the tensor's principal value of largest size. A coupling is the size of eQVzz/h, for the isotope's tabulated quadrupole moment Q (Stone, IAEA, INDC(NDS)-0833, 2021).", "The remaining notes are on the crystal's structure and ground state.", "r²SCAN puts the magnetic metals Cr, Fe and Co too low in energy beside many of their compounds, so one that has been made can seem unstable, most of all where that element is among its competing phases."], "caution": "Some of these results are doubtful; see the notes after them.", "values": {"sites": {"Ca": {"Vzz_1e21_V_per_m2": -2.07, "asymmetry": 0.56, "isotope": "43Ca", "quadrupole_coupling_size_MHz": 2.05, "highest_NQR_line_MHz": 0.424}, "Co": {"Vzz_1e21_V_per_m2": -3.39, "asymmetry": 0.53, "Vzz_axis": "along b", "isotope": "59Co", "quadrupole_coupling_size_MHz": 34.4, "highest_NQR_line_MHz": 7.16}, "P": {"Vzz_1e21_V_per_m2": 6.37, "asymmetry": 0.53}}}, "structure": {"cell": {"a": 10.537, "b": 3.893, "c": 5.571, "beta": 105.87}, "sites": [["Ca", "4i", 0.1076, 0, 0.3068], ["Co", "4i", 0.2055, 0, 0.8635], ["P", "4i", 0.3756, 0, 0.2027]], "relaxed_in": "r²SCAN", "starting_structure": "a calculated one from the Alexandria database"}, "ground_state": {"method": "r²SCAN", "program": "dft", "energy_above_hull_meV_per_atom": 144, "magnetic_order": "none"}, "notes_on_the_results": {"notes": ["By Löwdin's projections, Co's d orbitals hold 8.08 electrons, and dxy + dx²−y² − (dxz + dyz)/2 − dz² is +0.23, with z along the axis of Vzz. These counts move charge from anions to cations, so they compare only between sites with like neighbours, and to about 0.03 electron. A positive imbalance makes Vzz more positive, but uneven p orbitals, which aren't counted, often outweigh it.", "At Ca and P, a coarser mesh of k-points may change the gradient by up to a quarter, or by 0.04 × 10²¹ V/m² where it is small.", "The remaining notes are on the crystal's structure and ground state.", "Another structure of this formula, one from Alexandria in space group P4/nmm, lies 56 meV per atom below the crystal."]}, "run_times": {"this_property": ["r²SCAN single point with electric field gradients, 2 runs (6 atoms): 16 s (1,944 k-points) and 38 s (4,096 k-points) on 16 vCPUs (Intel Xeon).", "r²SCAN single point (6 atoms, 972 k-points): 21 s on 16 vCPUs (Intel Xeon).", "Together these used 20 vCPU-minutes."]}}